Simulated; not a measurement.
{"property": "how strain changes a point defect's energies", "host": "rock-salt ZrN", "formula": "ZrN", "defect": "F on a site of N", "symbol": "F_N", "method": "Plane-wave PAW DFT, in a supercell of 128 sites with 6×6×6 k-points, Methfessel–Paxton smearing of 0.2 eV and the defect's own symmetry, at 0 K and without vibrations, dispersion or spin–orbit coupling. It started on that site and was rattled and relaxed, and no other site was searched. PBEsol relaxed the atoms to 0.005 eV/Å without strain, and to 0.01 at each strain of the series. r²SCAN and RPBE each moved the atoms again, without strain. Each method has its own lattice and elastic constants, and its cutoff's middle is 510 eV in PBEsol, 570 eV in r²SCAN and 510 eV in RPBE. Each relaxed cell was searched for lower electronic states of that symmetry. A strained one starts from the unstrained structure and magnetic order, so another form may come lower under strain. Dipoles come from the stress less the perfect supercell's, averaged over the defect's own symmetry.", "known_error": "On about 4×4×4 k-points the main method (PBEsol, or RPBE in Fe, Co and Ni) missed 63 measured volumes of solutes and vacancies in elemental metals by just over 25% of their mean size on average, with every clear sign right, which narrowly fails a mark that was set beforehand. It was worst in iron and for both vacancies that were checked, whose contractions came out about twice the measured ones. No compound was checked. The series' departures from straight lines depend on the k-mesh, and are unsure.", "definitions": "Strain and stress are positive in tension. The conventional cell's a lies along x and its b in the plane of x and y, and tensors are listed as xx, yy, zz, yz, xz and xy. The elastic dipole is minus the formation energy's slope in the strain, with the atoms' chemical potentials fixed. The relaxation volume is that energy's slope in the pressure, where 1 Å³ is 6.24 meV/GPa. It's the crystal's change of volume at a fixed number of sites. An atom's listed neighbours are only its nearest, and may leave out bonds that are over about a tenth longer. Under biaxial strain the crystal is a film on the named plane with a free face, and under uniaxial stress a bar along the named direction with free sides, both by linear elasticity.", "notes": [], "host_crystal": {"space_group": "Fm-3m", "a_b_c_Å": {"PBEsol": [4.552, 4.552, 4.552], "r²SCAN": [4.586, 4.586, 4.586], "RPBE": [4.619, 4.619, 4.619]}, "volume_per_atom_Å3": {"PBEsol": 11.79, "r²SCAN": 12.06, "RPBE": 12.32}, "bulk_modulus_GPa": {"PBEsol": 269, "r²SCAN": 262, "RPBE": 237}, "elastic_constants_in_PBEsol_GPa": {"C11": 582, "C12": 112, "C44": 124}}, "structure_in_PBEsol": {"point_group_within_0.04_Å": "m-3m", "in_words": "One F has 6 Zr at 2.44 Å, and lies on a site of N, which in the perfect crystal has 6 neighbours at a mean 2.28 Å.", "nearest_atoms_Å": ["F 0.00 0.00 0.00", "Zr -2.44 0.00 0.00", "Zr 0.00 0.00 -2.44", "Zr 0.00 2.44 0.00", "Zr 0.00 -2.44 0.00", "Zr 0.00 0.00 2.44", "Zr 2.44 0.00 0.00"]}, "Bader_charges_and_volumes_in_PBEsol": "F -0.92 e and 10.5 Å³; the perfect host's N -1.87 e and 12.0 Å³; the perfect host's Zr +1.87 e and 11.6 Å³", "elastic_dipole_eV": {"PBEsol": [6.2, 6.2, 6.2, 0.0, 0.0, 0.0], "r²SCAN": [6.5, 6.5, 6.5, 0.0, 0.0, 0.0], "RPBE": [7.5, 7.5, 7.5, 0.0, 0.0, 0.0]}, "relaxation_volume_Å3": {"PBEsol": 3.7, "r²SCAN": 4.0, "RPBE": 5.0}, "slopes_of_the_formation_energy": {"meV_per_%_of_biaxial_strain": {"(0 0 1)": {"PBEsol": -99, "r²SCAN": -103, "RPBE": -117}}, "meV_per_%_of_strain_under_uniaxial_stress": {"[1 0 0]": {"PBEsol": -42, "r²SCAN": -42, "RPBE": -48}}}, "agreement_of_the_methods": "Each of the defect's volumes and slopes has 3 methods. Of the 3 that aren't close to zero, they agree on every sign, and their range is a median 15% of the largest size.", "series_in_PBEsol": {"hydrostatic_pressure": {"volume_change_%": [-1.5, 0.0, 1.5], "pressure_GPa": [4.17, 0.0, -3.89], "defect": {"change_in_formation_energy_meV": [90, 0, -95], "mean_distance_from_F_to_its_6_nearest_Zr_Å": [2.417, 2.436, 2.456]}}, "biaxial_strain_on_(0 0 1)": {"strain_%": [-2.0, -1.0, 0.0, 1.0, 2.0], "stress_GPa": [-14.84, -6.95, 0.0, 6.1, 11.43], "volume_change_per_unit_strain": 1.61, "defect": {"change_in_formation_energy_meV": [170, 92, 0, -106, -219], "mean_distance_from_F_to_its_6_nearest_Zr_Å": [2.398, 2.417, 2.436, 2.458, 2.48]}}, "uniaxial_stress_along_[1 0 0]": {"strain_%": [-1.0, 0.0, 1.0], "stress_GPa": [-5.77, 0.0, 5.15], "volume_change_per_unit_strain": 0.68, "defect": {"change_in_formation_energy_meV": [39, 0, -45], "mean_distance_from_F_to_its_6_nearest_Zr_Å": [2.428, 2.436, 2.445]}}}, "run_times": ["PBEsol relaxation, in the DFT code (128 atoms): 72 s on 32 vCPUs (AMD EPYC 9755).", "PBEsol relaxation and search for lower states of the perfect supercell, in the DFT code (128 atoms): 114 s on 32 vCPUs (Intel Xeon).", "PBEsol relaxation and search for lower states, in the DFT code (128 atoms): 281 s on 32 vCPUs (Intel Xeon).", "PBEsol relaxations and searches for lower states under strain of the perfect supercell, in the DFT code, 3 runs (128 atoms): 236 to 870 s each on 32 vCPUs (AMD EPYC, Intel Xeon).", "PBEsol relaxations and searches for lower states under strain, in the DFT code, 3 runs (128 atoms): 624 to 3,370 s each on 32 vCPUs (AMD EPYC, Intel Xeon).", "r²SCAN relaxation and search for lower states of the perfect supercell, in the DFT code (128 atoms): 167 s on 32 vCPUs (Intel Xeon).", "r²SCAN relaxation and search for lower states, in the DFT code (128 atoms): 524 s on 32 vCPUs (AMD EPYC 9755).", "RPBE relaxation and search for lower states of the perfect supercell, in the DFT code (128 atoms): 165 s on 32 vCPUs (Intel Xeon).", "RPBE relaxation and search for lower states, in the DFT code (128 atoms): 476 s on 32 vCPUs (Intel Xeon)."]}